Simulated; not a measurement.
{"formula": "CaCO3·6H2O", "space_group": "C2/c", "property": "band gap under pressure", "method": {"name": "r²SCAN+rVV10, from cells of slightly less and more volume with the shape and atoms relaxed, at 0 K", "program": "dft", "known_error": "In our tests of r²SCAN on nine mostly stiff crystals without moments, the gap's dE/d ln V was on average 1.0 eV from the measured one and its dE/dP 7 meV per GPa, though a soft crystal's error per GPa can be many times that."}, "notes": ["Its molecules, chains or layers are only weakly bound to one another, so the modulus, and any slope per GPa, is rough.", "The remaining notes are on the crystal's structure and ground state.", "In a crystal of molecules, the gap in r²SCAN+rVV10 was typically 35 to 45% narrower than by G₀W₀ in our tests."], "values": {"gap_slope_with_pressure_meV_per_GPa": 173, "gap_slope_with_log_volume_eV": -6.55, "least_direct_gap_slope_with_log_volume_eV": -6.69, "hydrostatic_bulk_modulus_GPa": 37.8}, "structure": {"cell": {"a": 8.599, "b": 8.222, "c": 10.83, "beta": 110.64}, "sites": [["Ca", "4e", 0, 0.1496, 0.25], ["H", "8f", 0.0779, 0.1901, 0.0012], ["H", "8f", 0.1567, 0.3394, 0.0945], ["H", "8f", 0.1289, 0.4941, 0.334], ["H", "8f", 0.1257, 0.3974, 0.6498], ["H", "8f", 0.1857, 0.4075, 0.5266], ["H", "8f", 0.2149, 0.1155, 0.6418], ["C", "4e", 0, 0.8064, 0.25], ["O", "4e", 0, 0.6503, 0.25], ["O", "8f", 0.0242, 0.1135, 0.6561], ["O", "8f", 0.1242, 0.2252, 0.094], ["O", "8f", 0.1729, 0.3852, 0.3636], ["O", "8f", 0.2097, 0.4445, 0.618]], "relaxed_in": "r²SCAN+rVV10", "starting_structure": "a measured one from the Crystallography Open Database"}, "ground_state": {"method": "r²SCAN+rVV10", "program": "dft", "energy_above_hull_meV_per_atom": 0, "band_gap_eV": 5.63, "magnetic_order": "none"}, "notes_on_the_results": {"notes": ["With 2% less and more volume (steps of 0.02 in ln V), and the shape and atoms relaxed, the pressure changes by +0.79 and −0.72 GPa, which is a bulk modulus of 37.8 GPa. Each 1% of volume changes a by 0.41%, b by 0.21% and c by 0.22%, and the angles too.", "The r²SCAN+rVV10 gap changes by +132 meV when squeezed and by −130 meV when stretched, so dE/d ln V is −6.55 eV and dE/dP is 173.0 meV per GPa.", "The least direct gap changes by +135 meV when squeezed and by −132 meV when stretched, so its dE/d ln V is −6.69 eV and its dE/dP is 176.9 meV per GPa.", "The remaining notes are on the crystal's structure and ground state.", "Its volume ends 7% smaller than in the measured structure from which it began. The calculation leaves out thermal and zero-point expansion."]}, "run_times": {"this_property": ["r²SCAN+rVV10 relaxation in a fixed cell, 9 runs (46 atoms, 120 k-points): from 15 s (4 steps) to 68 s (7 steps) on 16 vCPUs, summing to 4.9 min.", "r²SCAN+rVV10 single point with band energies, 3 runs (46 atoms, 30 k-points): from 10 s (bands at 34 k-points) to 22 s (bands at 37 k-points) on 16 vCPUs (Intel Xeon), summing to 49 s.", "Together these used 92 vCPU-minutes."]}}